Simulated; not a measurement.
{"formula": "SrO", "space_group": "Pm-3m", "property": "Seebeck coefficient against doping and temperature", "of": {"carriers": "electrons"}, "method": {"name": "Boltzmann equation at a constant relaxation time, on r²SCAN's bands with spin–orbit coupling", "program": "The DFT code and BoltzTraP2 26.3.1", "known_error": "In our only tests with gaps over 1 eV in r²SCAN, on three oxides and TiCoSb, whose gaps reach 2.2 eV, it fell short of all 14 measured coefficients, typically by a third."}, "notes": ["BoltzTraP2 interpolated the bands from 218 k-points that symmetry leaves distinct, and misses further points near the edges by about 1 meV.", "Each mass is that of one parabolic band with as many electrons and the same conductivity or Seebeck coefficient.", "While one sign of carrier conducts, the coefficient depends on how the relaxation time changes with energy, and not on its length. The second set of values has scattering in proportion to the density of states, which in doped crystals missed measurements by more, nearly always falling short, and sometimes had the wrong sign.", "The highest power factor is sought among the dopings of 10¹⁷ to 10²¹ per cm³ that give the coefficient the carriers' own sign, and leave the Fermi level within 0.5 eV of the gap.", "Doping only moves the Fermi level in the static crystal's bands, which is crude at 10²¹ per cm³. Phonon drag and polarons are left out, and whether the crystal can be so doped or so heated isn't calculated.", "The remaining notes are on the crystal's structure and ground state.", "The gap in r²SCAN is typically 20 to 30% too narrow, by our tests."], "structure": {"cell": {"a": 3.103}, "sites": [["Sr", "1a", 0, 0, 0], ["O", "1b", 0.5, 0.5, 0.5]], "relaxed_in": "r²SCAN", "starting_structure": "a calculated one from the Open Quantum Materials Database"}, "values": {"net_doping_per_cm3": [1e+18, 1e+19, 1e+20, 1e+21], "seebeck_coefficient_microvolt_per_K": {"300 K": [-511, -315, -135, -35], "600 K": [-600, -402, -211, -68], "900 K": [-653, -455, -261, -98]}, "seebeck_coefficient_with_scattering_by_density_of_states_microvolt_per_K": {"300 K": [-464, -269, -100, -21], "600 K": [-553, -356, -169, -42], "900 K": [-604, -407, -215, -63]}, "conductivity_over_relaxation_time_1e18_per_ohm_m_s": {"300 K": [0.047, 0.47, 4.7, 44], "600 K": [0.046, 0.46, 4.6, 44], "900 K": [0.046, 0.45, 4.5, 43]}, "fermi_level_above_the_conduction_band_bottom_eV": {"300 K": [-0.09, -0.02, 0.06, 0.31], "600 K": [-0.23, -0.11, 0.03, 0.3], "900 K": [-0.39, -0.21, -0.02, 0.29]}, "conductivity_mass_in_electron_masses": {"300 K": [0.61, 0.6, 0.6, 0.64], "600 K": [0.61, 0.61, 0.61, 0.64], "900 K": [0.62, 0.62, 0.62, 0.65]}, "seebeck_mass_in_electron_masses": {"300 K": [1.1, 1.1, 1.1, 1.2], "600 K": [1.1, 1.1, 1.1, 1.2], "900 K": [1.1, 1.1, 1.1, 1.2]}, "highest_power_factor_over_relaxation_time_1e10_W_per_m_K2_s": {"300 K": 8.6, "600 K": 24, "900 K": 44}, "doping_at_that_power_factor_per_cm3": {"300 K": 1e+20, "600 K": 3e+20, "900 K": 6e+20}, "seebeck_coefficient_at_that_power_factor_microvolt_per_K": {"300 K": -133, "600 K": -131, "900 K": -132}, "gap_of_these_bands_eV": 3.31}, "ground_state": {"method": "r²SCAN", "program": "dft", "energy_above_hull_meV_per_atom": 381, "magnetic_order": "none"}, "notes_on_the_results": {"notes": ["The bands have a gap of 3.31 eV, against a gap of 3.31 eV without spin–orbit coupling.", "Within 0.3 eV of their bottom, the conduction bands have minima at Γ (one valley, shared by 2 bands).", "The remaining notes are on the crystal's structure and ground state.", "The crystal lies 381 meV per atom above another structure of this formula, a measured one (COD 7200689) in space group Fm-3m."]}, "run_times": {"this_property": ["r²SCAN+SOC single point with band energies, 3 runs (2 atoms, 500 k-points): from 6 s (bands at 60 k-points) to 7 s (bands at 111 k-points) on 4 vCPUs (AMD EPYC), summing to 19 s.", "BoltzTraP2, band interpolation and Boltzmann transport (2 atoms, 5 bands, 218 irreducible k-points): 7 s on 4 vCPUs (AMD EPYC).", "BoltzTraP2, band interpolation and search for valleys (2 atoms, 5 bands, 218 irreducible k-points): 6 s on 4 vCPUs (AMD EPYC).", "Together these used 2.1 vCPU-minutes."]}}